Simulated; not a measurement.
{"formula": "YScNi2Al", "space_group": "Imm2", "property": "relaxed structure and formation energy", "method": {"name": "r²SCAN", "program": "dft", "known_error": "On alloys and other crystals with few anions or none in our tests, it missed measured formation enthalpies by 0.05 eV per atom and volumes by 1.5% on average. Its competing phases and elements may have used any of our builds. Put on one zero, their energies agreed within 0.13 meV per atom in nine of ten, but about one magnetic run in fifty ended in another state."}, "notes": ["A learned potential took the relaxation's first steps, and DFT finished it. No distortion of lower symmetry was looked for, except any that an order of spins or orbitals brings, so the crystal may be unstable against one.", "The hull is built from a list of measured and predicted phases of these elements, in the same method. Most of those were relaxed by a learned potential and then loosely by DFT, which in a few left the potential's cell as it was.", "In our tests the cohesive energies of 22 transition metals missed by 0.4 eV per atom on average, and a compound carries its elements' errors in proportion.", "The states at the Fermi level are averaged over about 0.1 eV.", "Our list of phases has no other structure of this formula, so none was compared."], "values": {"formation_energy_eV_per_atom": -0.535, "energy_above_hull_meV_per_atom": 20, "cohesive_energy_eV_per_atom": 4.74, "band_gap_eV": 0.0, "states_at_fermi_level_per_eV_per_atom": 0.59, "unenhanced_sommerfeld_coefficient_mJ_per_K2_per_mol_of_atoms": 1.39, "density_g_per_cm3": 5.32, "volume_Å3_per_atom": 17.37, "magnetic_order": "none", "dimensions_of_bonding": 3, "is_polar": true, "nearest_neighbours_Å": {"Ni–Ni": 2.44, "Ni–Al": 2.49, "Sc–Ni": 2.76, "Y–Ni": 2.77}, "neighbours": {"Y": "6 Ni (2 at 2.77 and 4 at 2.90 Å), 4 Al (2 at 3.09 and 2 at 3.16 Å) and 5 Sc (1 at 3.26 and 4 at 3.42 Å)", "Sc": "6 Ni (2 at 2.76 and 4 at 2.90 Å), 4 Al (2 at 3.09 and 2 at 3.14 Å) and 5 Y (1 at 3.26 and 4 at 3.42 Å)", "Ni": "2 Ni at 2.44 and 2.81 Å, 2 Al at 2.49 Å, 3 Sc (1 at 2.76 and 2 at 2.90 Å) and 3 Y (1 at 2.77 and 2 at 2.90 Å)", "Al": "4 Ni at 2.49 Å, 4 Y (2 at 3.09 and 2 at 3.16 Å) and 4 Sc (2 at 3.09 and 2 at 3.14 Å) [distorted icosahedron]"}, "lowest_mixture_of_other_formulas": [{"formula": "Sc2Ni2Al", "space_group": "Immm", "share_of_atoms": 0.5, "formation_energy_eV_per_atom": -0.59, "structure_is_by_analogy": true}, {"formula": "Y2Ni2Al", "space_group": "Immm", "share_of_atoms": 0.5, "formation_energy_eV_per_atom": -0.519, "structure_is_from": "the Materials Project"}], "energy_above_that_mixture_meV_per_atom": 20}, "structure": {"cell": {"a": 4.122, "b": 5.252, "c": 8.025}, "sites": [["Y", "2a", 0, 0, 0], ["Sc", "2a", 0, 0, 0.4063], ["Ni", "4d", 0, 0.2676, 0.703], ["Al", "2b", 0, 0.5, 0.2022]], "relaxed_in": "r²SCAN", "before_relaxation": {"source": "a calculated one from the Open Quantum Materials Database", "space_group": "Imm2", "cell": {"a": 4.124, "b": 5.278, "c": 8.036}, "sites": [["Y", "2a", 0, 0, 0], ["Sc", "2a", 0, 0, 0.4061], ["Ni", "4d", 0, 0.2676, 0.7027], ["Al", "2b", 0, 0.5, 0.202]]}}, "notes_on_the_results": {"notes": ["The formation energy is relative to hcp Y (ferromagnetic in r²SCAN, unlike the real metal; the moments lower that metal by about 40 meV per Y atom), hcp Sc (ferromagnetic in r²SCAN, unlike the real metal; the moments lower that metal by about 40 meV per Sc atom), ferromagnetic fcc Ni and fcc Al.", "No lower state came from starting with parallel or opposed spins."]}, "run_times": {"relaxation_and_ground_state": ["The learned potential PET-OMat, first guess at the structure, which DFT may not use (5 atoms): 10 s on 4 vCPUs (AMD EPYC).", "r²SCAN single point, 9 runs: from 7 s (5 atoms, 432 k-points, light settings) to 48 s (10 atoms, 216 k-points, spin-polarised, light settings) on 4 vCPUs (Intel Xeon), summing to 3.3 min.", "r²SCAN single point, 3 runs (10 atoms, spin-polarised, light settings): from 12 s (288 k-points) to 27 s (216 k-points) on 16 vCPUs, summing to 65 s.", "r²SCAN relaxation (5 atoms, 576 k-points, 4 steps): 16 s on 4 vCPUs (Intel Xeon).", "r²SCAN single point with band energies (5 atoms, 576 k-points, bands at 408 k-points): 21 s on 4 vCPUs (Intel Xeon).", "Together these used 34 vCPU-minutes."]}}